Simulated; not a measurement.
{"formula": "Ni3Ge", "space_group": "Fm-3m", "property": "optical response and colour of a metal", "method": {"name": "r²SCAN", "program": "dft", "known_error": "In our tests on 21 metals, its reflectance near 633 nm missed the measured one by 4 percentage points in the median, but by 19 to 28 in copper, TiN and AuAl₂, and in an earlier test by 38 in VN."}, "notes": ["The spectrum is that of independent particles, without local fields or spin–orbit coupling. The free electrons' damping isn't calculated, but taken as 0.1 eV. The transitions between bands are smeared by 0.1 eV, and their lifetimes, which would smooth peaks and dips, are left out.", "A reflectance is a flat surface's at normal incidence, and the colour is that of its mirror reflection in daylight. They and ε are means over polarisations. The film is free-standing and has that mean ε, and the sunlight is AM1.5G. The sphere is far smaller than the wavelength, and a value for a range is a mean over photon energy.", "The lowest plasmon is taken as the first energy at which ε₁ rises through zero with an ε₂ under 2, or under 5 if that zero is sharp. The strongest peak of energy loss can lie far higher. Over 8 eV ε₁ often grazes zero, so the plasmon can be many eV wide, and another zero could have counted. Its energy hasn't been tested against measurement."], "values": {"unscreened_plasma_energy_of_free_electrons_eV": 6.08, "lowest_plasmon_eV": 16.36, "interband_onset_eV": null, "reflectance_percent": {"450 nm": 43, "550 nm": 50, "633 nm": 53, "650 nm": 55}, "permittivity_at_633_nm": {"ε1": -3.9, "ε2": 13}, "interband_ε2": {"0.5 eV": 35, "0.75 eV": 25, "1 eV": 21, "1.25 eV": 17, "1.5 eV": 14, "2 eV": 12, "3 eV": 8.1, "5 eV": 8.9}, "plasmonic_quality_−ε1/ε2_at_633_nm": 0.31, "colour_CIELAB": {"L*": 76, "a*": 0, "b*": 8, "C*": 8}, "sunlight_absorbed_by_an_opaque_piece_percent": 39, "daylight_through_a_10_nm_film_percent": 35, "absorption_of_a_small_sphere_in_water_um2_per_um3": {"400 to 700 nm": 24, "700 to 1350 nm": 6.6}, "mean_interband_ε2_from_800_to_2500_nm": 21}, "structure": {"cell": {"a": 5.617}, "sites": [["Ni", "4a", 0, 0, 0], ["Ni", "8c", 0.25, 0.25, 0.25], ["Ge", "4b", 0.5, 0.5, 0.5]], "relaxed_in": "r²SCAN", "starting_structure": "a calculated one from the Open Quantum Materials Database"}, "ground_state": {"method": "r²SCAN", "program": "dft", "energy_above_hull_meV_per_atom": 77, "magnetic_order": "none"}, "notes_on_the_results": {"notes": ["The mean ε₁ first rises through zero at 3.00 eV, but with an ε₂ of 8.2 that is too damped to count as a plasmon. The lowest zero that is sharp, or has little loss, is the plasmon at 16.36 eV.", "Up to 8 eV, the mean ε₂ of the transitions between bands has local peaks of 11 at 4.7 eV and 9.8 at 6.8 eV. It is already over 1 at 0.3 eV, the lowest energy that is looked at, so no onset is given. A clear window, in which it stays under 1 just above the plasmon, is looked for only where the plasmon lies under 5 eV.", "The absorption of a small sphere of it in water has no strong, clear peak between 0.5 and 5 eV, but rises to 53 μm² per μm³ by 5 eV. The sphere's plasmon needs ε₁ near −3.5 and a small ε₂.", "The remaining notes are on the crystal's structure and ground state.", "The crystal lies 77 meV per atom above another structure of this formula, one from the Materials Project in space group Pm-3m."]}, "run_times": {"this_property": ["r²SCAN single point with independent-particle optics (4 atoms, 11×11×11 k-mesh, 67 bands, k·p interpolation between the k-points): 19 s on 4 vCPUs (Intel Xeon)."]}}